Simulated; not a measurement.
{"formula": "Ac(CN2)Cl", "space_group": "P2_1/m", "property": "orbital make-up of the electronic states", "method": {"name": "r²SCAN, with Löwdin's projections of the states", "program": "our DFT code", "known_error": "In our tests on 61 crystals, our DFT code and VASP agreed within 0.05 eV on a centre and 1 point on a share nine times in ten, but another choice of orbitals often changes a share by 10 to 60% of itself, and typically moves a centre by 0.1 eV, or by 0.3 for an early metal's d and 0.7 for a metal's p."}, "notes": ["Our DFT code projects the states on free atoms' orbitals, made orthogonal by Löwdin's method, and our own script averages over energy, so counts and shares are approximate.", "A shell's centre is the mean energy of the middle 80% of its filled states, over all its element's atoms, and its marks are the means around their 10% and 90% points. Its count includes its share of the bonds, so a formally empty shell has one too.", "What a shell has below the lowest energy that is counted, as in the 2s bands of N, O and F, is left out, so its count can be short.", "Energies are from the valence-band top, and states are counted down to −12 eV. A shell may have gaps between its marks, so its centre is a mean and needn't be a level. Weight in a distant band can pull a mark far out, and the centre too.", "The shares of the highest filled and the lowest empty state are means over any states that are degenerate with them. Those within 0.3 eV can differ, since a flatter band nearby can outweigh that state.", "The rest of the states lies in shells that aren't named, such as most elements' outer s, or in no orbital, as between the atoms. Most metals' empty p shells aren't projected on, so their neighbours' counts and shares take in part of that weight.", "The d shell of Ac is wide enough to take in part of the neighbours' states, so its weight in the filled states can be too high.", "The f shell of Ac is empty in the free atom, so its count is mixed in from other states, and its weight in the filled states depends much on the projection.", "r²SCAN puts the empty f levels of Ac too low, so their share of the lowest empty states can be too high.", "The values leave out spin–orbit coupling.", "The remaining notes are on the crystal's structure and ground state.", "The gap in r²SCAN is typically 20 to 30% too narrow, by our tests."], "structure": {"cell": {"a": 5.413, "b": 4.207, "c": 7.769, "beta": 100.56}, "sites": [["Ac", "2e", 0.1812, 0.25, 0.2361], ["C", "2e", 0.3449, 0.25, 0.8591], ["N", "2e", 0.1234, 0.25, 0.8802], ["N", "2e", 0.5633, 0.25, 0.8423], ["Cl", "2e", 0.7434, 0.25, 0.4548]], "relaxed_in": "r²SCAN", "starting_structure": "a calculated one, made by putting other elements into a structure from the Materials Project or the Crystallography Open Database and relaxing it with the learned potential PET-OMat"}, "values": {"filled_shells": {"Ac 6d": {"electrons_per_atom": 1.2, "centre_eV": -3.36, "lower_mark_eV": -5.5, "upper_mark_eV": -0.7}, "Ac 5f": {"electrons_per_atom": 0.4, "centre_eV": -2.76, "lower_mark_eV": -5.2, "upper_mark_eV": -0.4}, "C 2p": {"electrons_per_atom": 1.9, "centre_eV": -4.48, "lower_mark_eV": -5.2, "upper_mark_eV": -3.3}, "N 2p": {"electrons_per_atom": 3.8, "centre_eV": -2.75, "lower_mark_eV": -5.4, "upper_mark_eV": -0.3}, "Cl 3p": {"electrons_per_atom": 5.3, "centre_eV": -2.61, "lower_mark_eV": -3.7, "upper_mark_eV": -1.8}}, "shares_within_0.3_eV_of_the_valence_band_top_percent": {"N 2p": 87, "Ac 5f": 4, "Cl 3p": 3, "Ac 6d": 3, "the rest": 3}, "shares_within_0.3_eV_of_the_conduction_band_bottom_percent": {"Ac 6d": 61, "C 2p": 10, "Ac 5f": 10, "N 2p": 7, "Cl 3p": 1, "the rest": 11}, "shares_of_the_highest_filled_state_percent": {"N 2p": 89, "Ac 5f": 4, "Cl 3p": 2, "Ac 6d": 2, "the rest": 4}, "shares_of_the_lowest_empty_state_percent": {"Ac 6d": 65, "Ac 5f": 12, "N 2p": 5, "C 2p": 5, "the rest": 14}}, "ground_state": {"method": "r²SCAN", "program": "our DFT code", "energy_above_hull_meV_per_atom": 0, "magnetic_order": "none"}, "run_times": {"this_property": ["Our DFT code, r²SCAN single point with density of states (10 atoms, 120 k-points, 1,144-point k-mesh for the density of states): 54 s on 16 vCPUs (Intel Xeon)."]}}